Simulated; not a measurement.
{"formula": "InVSbF6", "space_group": "P3", "property": "piezoelectric response", "method": {"name": "r²SCAN+U+rVV10 (U = 1 eV on V), from the Berry phases and stresses of strained cells, the Born charges and the vibrations at Γ, at 0 K, with those charges from Berry phases, and with the electronic permittivity in HSE06, in its magnetic order", "program": "dft", "known_error": "In our tests of r²SCAN on three crystals like wurtzite, d₃₃ was 2 to 20% from the measured one, and a soft crystal's coefficients, or those whose electrons' and atoms' parts largely cancel, can be much further off; none of those tests was on a magnet."}, "notes": ["Perturbation theory here doesn't take r²SCAN with spin, so the electronic permittivity, on which k² and g rest in part, is HSE06's. In our tests HSE06's electronic permittivity was 5% below the measured one in MnO, and 7 to 25% below PBEsol+U's in four oxides.", "The coefficients are the independent ones of one domain, in Voigt's notation, with x along a and y in the plane of a and b. e is for a held strain, and d for a free crystal. Both change sign in the inverted crystal.", "The values leave out spin–orbit coupling.", "The remaining notes are on the crystal's structure and ground state.", "In our tests on five chlorides and bromides, the gap in r²SCAN with a U was up to 1.5 eV too narrow. We have tested no fluoride, whose gap may be several eV too narrow.", "With spin–orbit coupling a gap in r²SCAN+U+rVV10 is usually too narrow, so it needn't be nearer the real one than the gap without.", "r²SCAN+U+rVV10 can choose the wrong magnetic order, or give one to a crystal that really has none."], "caution": "The crystal's structure or ground state is in some doubt; see the notes after the results.", "values": {"largest_longitudinal_e_C_per_m2": 0.71, "largest_longitudinal_d_pC_per_N": 53.5, "largest_shear_d_pC_per_N": 65.1, "size_of_hydrostatic_d_pC_per_N": 49.3, "largest_longitudinal_g_mV_m_per_N": 513, "largest_thickness_coupling_k2_percent": 24.4, "largest_shear_thickness_coupling_k2_percent": 16.8, "largest_clamped_film_e31f_C_per_m2": 1.07, "largest_harvesting_figure_GPa": 7.4, "e_C_per_m2": {"e11": 0.5, "e14": -0.16, "e15": 0.05, "e22": 0.36, "e31": 0.5, "e33": 0.53}, "d_pC_per_N": {"d11": 26.6, "d14": 14.9, "d15": 15.8, "d22": 15.7, "d31": -2.1, "d33": 53.5}, "elastic_constants_GPa": {"C11": 69.6, "C12": 45.3, "C13": 13.9, "C33": 10.9, "C44": 15.1, "C14": -3.8, "C15": -5.8}}, "structure": {"cell": {"a": 5.854, "c": 4.896}, "sites": [["In", "1a", 0, 0, 0], ["V", "1b", "1/3", "2/3", 0.5442], ["Sb", "1c", "2/3", "1/3", 0.4582], ["F", "3d", 0.0687, 0.7336, 0.3378], ["F", "3d", 0.4564, 0.0412, 0.7321]], "relaxed_in": "r²SCAN+U+rVV10 (U = 1 eV on V)", "starting_structure": "a calculated one from the Alexandria database"}, "ground_state": {"method": "r²SCAN+U+rVV10", "program": "dft", "energy_above_hull_meV_per_atom": 248, "magnetic_order": "ferromagnetic", "kind_of_order_is_decided_in_this_method": false}, "notes_on_the_results": {"notes": ["The longitudinal e is largest in size along (x, y, z) = (−0.29, 0.90, 0.33), at +0.71 C/m². Of that, +0.01 comes from the electrons with the atoms held, and +0.70 from the atoms' shifts.", "A plate's most nearly longitudinal thickness vibration has a coupling k² of up to 24.4%, with the plate's normal along c. Along it, the static permittivity with the cell held is 8.9, and the stiffness against stretching is 11 GPa. A shear thickness vibration's k² is up to 16.8%, with the normal along (x, y, z) = (0.07, 0.21, 0.98). Its motion is along (x, y, z) = (−0.21, −0.50, 0.84), with an e of 0.37 C/m² in size and a stiffness at zero field of 8.0 GPa. The static permittivity along that normal is 9.4.", "In a film that its substrate holds in the plane, the transverse coefficient e₃₁,f, which is the charge on its faces for a stretch in the plane, is up to 1.07 C/m² in size, with the film's normal along (x, y, z) = (0.55, 0.75, 0.37). With that normal, e₃₁,f is +1.07 C/m² for a stretch along (x, y, z) = (0.76, −0.63, 0.15), against +0.26 for one across that. Of the +1.07, +0.22 comes from the electrons with the atoms held, and +0.85 from the atoms' shifts, to which the vibration at 78 cm⁻¹ (71% F and 19% In, by kinetic energy) gives +0.43. The harvesting figure e₃₁,f²/ε is up to 7.4 GPa, with the normal along (x, y, z) = (0.41, 0.68, 0.60), where e₃₁,f is 1.05 C/m² in size and the film's relative permittivity is 16.9.", "In size, the largest longitudinal d is 53.5 pC/N, along c. The largest voltage coefficient g of a plate with electrodes on its faces, which is d over the free crystal's permittivity, both along its normal, is 513 mV m/N, along c. The largest shear coefficient of any cut is 65.1 pC/N in size, with the field along (x, y, z) = (0.19, 0.96, 0.18), and the shear in a plane that contains the field. The hydrostatic coefficient, which is the polarisation that an equal pressure on all sides gives, is 49.3 pC/N in size. The least principal strain coefficient for a field along the polar axis is too unsure to count as a result, since a small error in the forces would change it by more than a quarter. The smaller entries of d are as uncertain, though the largest is firm.", "Those oversensitive figures came out as follows: the least principal strain coefficient −2.1 pC/N.", "For comparison, the crystal was relaxed again and calculated wholly in PBEsol, with a U of 2.4 eV on V, without dispersion forces. Its volume there is 11.4% larger. Its gap on the k-mesh is then 1.95 eV. That gives a largest longitudinal e of 0.61 C/m² and d of 91.0 pC/N. That relaxation, and any run in PBEsol with phonons or Berry phases, count in this record's times, but not in its values.", "The remaining notes are on the crystal's structure and ground state.", "The magnetic order is undecided, since the lowest states are too close to rank with confidence.", "The gap depends on the order: in r²SCAN+U+rVV10 and on the same k-points, another state, with opposed spins and no net moment, has a gap that is 0.11 eV wider."]}, "run_times": {"this_property": ["r²SCAN+U+rVV10 finite-difference Γ-point phonons with their ground state (9 atoms, 150 k-points, spin-polarised): 2.0 min on 16 vCPUs (AMD EPYC).", "r²SCAN+U+rVV10 single point with Berry-phase polarisation (9 atoms, 150 k-points, spin-polarised): 15 s on 4 vCPUs (AMD EPYC).", "r²SCAN+U+rVV10 single point with Berry-phase polarisation, 23 runs (9 atoms, spin-polarised): from 8 s (150 k-points) to 22 s (252 k-points) on 16 vCPUs (AMD EPYC), summing to 5.3 min.", "HSE06 single point (9 atoms, 36 k-points, spin-polarised): 16 s on 16 vCPUs (AMD EPYC).", "HSE06 DFPT permittivity and Born charges with their ground state (9 atoms, 36 k-points, further k-points of its own for the field's response, spin-polarised): 1.7 min on 16 vCPUs (AMD EPYC).", "PBEsol+U single point (9 atoms, 80 k-points, spin-polarised): 10 s on 4 vCPUs (AMD EPYC).", "PBEsol+U relaxation, 2 runs (9 atoms, spin-polarised): 14 s (4×4×4 k-mesh, 2 steps) and 30 s (80 k-points, 11 steps) on 4 vCPUs (AMD EPYC).", "PBEsol+U relaxation (9 atoms, 300 k-points, spin-polarised, 2 steps): 10 s on 16 vCPUs (AMD EPYC).", "PBEsol+U single point with band energies (9 atoms, 300 k-points, bands at 92 k-points, spin-polarised): 15 s on 16 vCPUs (AMD EPYC).", "PBEsol+U single point with band energies, 2 runs (9 atoms, 300 k-points, spin-polarised): 38 s (bands at 47 k-points) and 53 s (bands at 42 k-points) on 4 vCPUs (AMD EPYC).", "PBEsol+U DFPT Γ-point phonons, permittivity and Born charges with their ground state (9 atoms, 5×5×5 k-mesh, further k-points of its own for the field's response, spin-polarised): 44 s on 16 vCPUs (AMD EPYC).", "PBEsol+U single point with Berry-phase polarisation (9 atoms, 6×6×6 k-mesh, spin-polarised): 18 s on 4 vCPUs (AMD EPYC).", "PBEsol+U single point with Berry-phase polarisation, 4 runs (9 atoms, 6×6×6 k-mesh, spin-polarised): 11 to 14 s each on 16 vCPUs (AMD EPYC), summing to 52 s.", "Together these used 3.2 vCPU-hours."]}}